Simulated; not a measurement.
{"formula": "C20H28S4", "space_group": "P-1", "property": "effective masses", "method": {"name": "r²SCAN+rVV10 without spin–orbit coupling or phonons, as the bare bands' conductivity masses, averaged over each edge's carriers at 300 K", "program": "The DFT code and BoltzTraP2 26.3.1", "known_error": "We have no test on crystals of molecules, whose masses depend strongly on the functional, and whose real carriers often hop as small polarons."}, "notes": ["A carrier's mass is the harmonic mean over directions.", "The distance to the next band is the least at one k-point, among the states within 0.1 eV of the edge.", "Values are capped at 50 mₑ. A heavier mass is only rough, and the interpolation's noise can make it far too light."], "caution": "The crystal's structure or ground state is in some doubt; see the notes after the results.", "values": {"electron_mass_mₑ": 1.6, "electron_masses_by_direction_mₑ": {"at 19° from the normal to the ac plane": 0.78, "at 19° from a": 1.9, "normal to the ab plane": "over 50"}, "electron_density_of_states_mass_mₑ": 2.1, "effective_density_of_conduction_states_at_300_K_per_cm3": 7.5e+19, "conduction_bottom_at": "Γ", "distance_to_the_next_conduction_band_eV": 0.99, "hole_mass_mₑ": 1.8, "hole_masses_by_direction_mₑ": {"at 15° from [110]": 0.71, "at 9° from [1−10]": 3.6, "normal to the ab plane": "over 50"}, "hole_density_of_states_mass_mₑ": 3.4, "effective_density_of_valence_states_at_300_K_per_cm3": 1.5e+20, "valence_top_at": "Γ", "distance_to_the_next_valence_band_eV": 1.53}, "structure": {"cell": {"a": 5.84, "b": 6.498, "c": 13.166, "alpha": 87.13, "beta": 82.58, "gamma": 74.81}, "sites": [["C", "2i", -0.0008, 0.4618, 0.1708], ["C", "2i", 0.0909, 0.9782, 0.5292], ["C", "2i", 0.1113, 0.0882, 0.1103], ["C", "2i", 0.2017, 0.2562, 0.1591], ["C", "2i", 0.2668, 0.1748, 0.2663], ["C", "2i", 0.3397, 0.3379, 0.33], ["C", "2i", 0.3849, -0.0028, 0.655], ["C", "2i", 0.4145, 0.3009, 0.0896], ["C", "2i", 0.4522, 0.796, 0.6223], ["C", "2i", 0.4663, 0.9616, 0.2682], ["H", "2i", -0.0435, 0.0562, 0.1583], ["H", "2i", 0.0572, 0.5916, 0.2004], ["H", "2i", 0.0632, 0.4858, 0.9034], ["H", "2i", 0.0571, 0.144, 0.0351], ["H", "2i", 0.1524, 0.5639, 0.7766], ["H", "2i", 0.1046, 0.1443, 0.308], ["H", "2i", 0.1927, 0.4135, 0.3873], ["H", "2i", 0.2488, 0.9376, 0.0997], ["H", "2i", 0.3608, 0.3612, 0.0149], ["H", "2i", 0.3891, 0.4671, 0.2828], ["H", "2i", 0.4272, 0.0773, 0.8066], ["H", "2i", 0.3896, 0.827, 0.291], ["H", "2i", 0.4841, 0.421, 0.1216], ["H", "2i", 0.4387, 0.8426, 0.9237], ["S", "2i", 0.1407, 0.1709, 0.6072], ["S", "2i", 0.289, 0.7225, 0.5353]], "relaxed_in": "r²SCAN+rVV10", "starting_structure": "a measured one from the Crystallography Open Database"}, "ground_state": {"method": "r²SCAN+rVV10", "program": "dft", "energy_above_hull_meV_per_atom": 110, "magnetic_order": "none"}, "notes_on_the_results": {"notes": ["Electrons, whose edge lies at Γ: 0.78 mₑ at 19° from the normal to the ac plane, 1.87 at 19° from a and 68 normal to the ab plane, with a harmonic mean of 1.64. Their density-of-states mass, with all bands and valleys, is 2.07 mₑ. At the edge's own wavevector, the next band lies 1.22 eV higher. Among the states within 0.1 eV of the edge, that vertical distance falls to about 0.99 eV.", "Holes, whose edge lies at Γ: 0.71 mₑ at 15° from [110], 3.64 at 9° from [1−10] and 710 normal to the ab plane, with a harmonic mean of 1.78. Their density-of-states mass, with all bands and valleys, is 3.36 mₑ. At the edge's own wavevector, the next band lies 1.58 eV lower. Among the states within 0.1 eV of the edge, that vertical distance falls to about 1.53 eV.", "The remaining notes are on the crystal's structure and ground state.", "Its volume ends 6% smaller than in the measured structure from which it began. The calculation leaves out thermal and zero-point expansion.", "In our tests on crystals of molecules, so narrow a gap in r²SCAN+rVV10 was typically 25 to 40% narrower than HSE06's, which may itself be too narrow."]}, "run_times": {"this_property": ["r²SCAN+rVV10 single point with band energies, 5 runs (52 atoms, 24 k-points): from 15 s (bands at 62 k-points) to 28 s (bands at 320 k-points) on 16 vCPUs (AMD EPYC), summing to 2.0 min.", "BoltzTraP2, band interpolation and Boltzmann transport (52 atoms, 2 bands, 590 irreducible k-points): 5 s on 4 vCPUs (AMD EPYC).", "Together these used 32 vCPU-minutes."]}}